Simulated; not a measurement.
{"conductor": "MoSi2 (C11b)", "space_group": "I4/mmm (139)", "shape": "a free-standing (001) film with both faces ending in Si that, as cut, lies 1.29 Å above the next layer, of Mo", "atoms_in_the_bare_cut's_repeat": "Mo3Si6", "cover_on_the_upper_face": "N", "nominal_thickness_nm_at_r²SCAN's_lattice": 1.17, "series": ["The (001) films of MoSi2 (C11b) with both faces ending in Si that, as cut, lies 1.29 Å above the next layer, of Mo, with N on the upper face", "Covers on the 1.17 nm (001) film of MoSi2 (C11b) with both faces ending in Si that, as cut, lies 1.29 Å above the next layer, of Mo"], "about": "The ballistic conductance counts the channels that are open along the current, with the atoms at rest. It's the most that this perfect periodic structure could pass, with ideal contacts, and isn't a resistivity: a real line conducts far less once it's longer than a mean free path, and roughness can scatter its surface's states most.", "method": "Plane-wave PAW DFT in VASP, in r²SCAN, PBEsol and RPBE, at 450 eV, with the datasets N, Si and Mo_pv, about 13 Å of vacuum and no dipole correction. The structure is r²SCAN's, and in PBEsol and RPBE it's scaled evenly to that method's own bulk volume, without being relaxed again. The self-consistent run, which gives the work function, has a Gaussian smearing of 0.06 eV, and k-points that span 60 Å or more. In its fixed potential we took the bands and their slopes at 954 k-points in r²SCAN, on a mesh that is 2 times as fine near the Fermi level. Our own script then continued each level linearly across its cell of that mesh, found the chemical potential at 300 K, and averaged the number of open channels over the electrons' energies. The bulk's values are calculated likewise, along the same direction. The nominal thickness is that of a layer that holds the conductor's atoms at the bulk's mean volume for an atom. The adsorption energy is over the bare film and half of a molecule of N2, at 0 K and with no zero-point energy, so a negative one binds. 1 fΩ m² is 10⁻¹⁵ Ω m², and one quantum is 77.5 µS.", "structure_found_by": "It's a flat cut through the crystal. It keeps r²SCAN's bulk lattice along its plane, in the shortest repeat. PBEsol relaxed all its atoms, both as cut and from a shaken start with no symmetry. The shaken one ended no lower, to within 5 meV, so r²SCAN then relaxed the other. Longer repeats and other packings weren't searched, so it needn't be the lowest form, and a real film might reconstruct or break up. One N atom in each repeat was then set on the upper face at 6 places in turn, and the whole film was shaken and relaxed in PBEsol. Those ended up to 0.00 eV apart, and r²SCAN relaxed the lowest, in any symmetry that it nearly had and that cost it no energy. Other coverages, other orders and starts beneath the face weren't tried. The cover has one atom in each repeat of the bare film, or 9.7 per nm². It's perfectly ordered, so it changes the bands but scatters nothing. Its atoms lie 3.2 Å apart, in rows that are 3.2 Å apart and run at 0° to [010] and 45° to [110]. r²SCAN's relaxation has 0.1 eV of smearing, and k-points that span 40 Å or more. With those it also tried a start with parallel moments and one with mixed signs. No moment of 0.1 μB stayed that lowers the cell by 3 meV, so the final runs start with no spin.", "tests": "Our sums gave free electrons' exact conductance within 1% in one, two and three dimensions, but they can miscount at a node or a small gap, usually upwards, unless the mesh there is very fine. Several metals' bulk conductances are within about 1% of those that a second code, our DFT code, gave by another method, and CoSi's and CuAl2's within 3%. A finer mesh moved most tested bulks' by at most about 1%. In seven films, of Cu, Ru, Mo, NiAl, MoP, CoSi and NbAs, a cutoff of 600 eV, 5 Å more vacuum, denser k-points or a finer mesh for the bands moved r²SCAN's conductance by at most 1.1%, its excess energy by 0.4% and its work function by 0.03 eV (0.7%). ", "lab_check": "The conductance hasn't been checked against measurements. The work functions missed our check, on 24 clean faces of ten elements, in films of 1.5 nm or more, against Derry, Kern and Worth's recommended values (as arXiv:1902.07811 quotes them). On average r²SCAN's were 0.28 eV (5.9%) off, PBEsol's 0.20 eV (4.2%) and RPBE's 0.41 eV (8.7%), mostly too low, where our mark was 5%. Their changes between faces were 38 to 43% off, against a mark of 35%, though about 89% had the right sign.", "results": {"r²SCAN": {"ballistic_conductance_along": {"[010]": {"in_quanta_of_2e2_over_h_per_nm_of_width": 4.88, "per_area_of_the_cross_section_per_fOhm_m2": 0.323, "the_bulk's_per_fOhm_m2": 0.108, "over_the_bulk's": 2.98, "over_the_bare_film's": 1.44, "quanta_with_the_chemical_potential_shifted_by_eV": {"-0.2": 3.48, "-0.1": 4.08, "+0.1": 5.88, "+0.2": 6.62}, "conductivity_over_the_bulk's_if_all_states_had_one_lifetime": 1.88}, "[110]": {"in_quanta_of_2e2_over_h_per_nm_of_width": 6.19, "per_area_of_the_cross_section_per_fOhm_m2": 0.409, "the_bulk's_per_fOhm_m2": 0.113, "over_the_bulk's": 3.63, "over_the_bare_film's": 1.79, "quanta_with_the_chemical_potential_shifted_by_eV": {"-0.2": 4.84, "-0.1": 5.32, "+0.1": 6.92, "+0.2": 7.18}, "conductivity_over_the_bulk's_if_all_states_had_one_lifetime": 2.7}}, "density_of_states_at_the_chemical_potential_per_eV_and_atom_of_the_conductor": 0.34, "the_bulk's_density_of_states": 0.0679, "mean_of_the_two_faces'_work_functions_eV": 4.6, "adsorption_energy_eV_per_atom": -0.63}, "PBEsol": {"lengths_scaled_by": 0.9975, "ballistic_conductance_along": {"[010]": {"in_quanta_of_2e2_over_h_per_nm_of_width": 5.33, "per_area_of_the_cross_section_per_fOhm_m2": 0.353, "the_bulk's_per_fOhm_m2": 0.118, "over_the_bulk's": 3.0, "over_the_bare_film's": 1.4, "quanta_with_the_chemical_potential_shifted_by_eV": {"-0.2": 3.57, "-0.1": 4.31, "+0.1": 6.64, "+0.2": 7.36}, "conductivity_over_the_bulk's_if_all_states_had_one_lifetime": 1.81}, "[110]": {"in_quanta_of_2e2_over_h_per_nm_of_width": 6.54, "per_area_of_the_cross_section_per_fOhm_m2": 0.433, "the_bulk's_per_fOhm_m2": 0.122, "over_the_bulk's": 3.56, "over_the_bare_film's": 1.67, "quanta_with_the_chemical_potential_shifted_by_eV": {"-0.2": 4.84, "-0.1": 5.62, "+0.1": 7.49, "+0.2": 8.06}, "conductivity_over_the_bulk's_if_all_states_had_one_lifetime": 2.44}}, "density_of_states_at_the_chemical_potential_per_eV_and_atom_of_the_conductor": 0.386, "the_bulk's_density_of_states": 0.0801, "mean_of_the_two_faces'_work_functions_eV": 4.59, "adsorption_energy_eV_per_atom": -0.66}, "RPBE": {"lengths_scaled_by": 1.0085, "ballistic_conductance_along": {"[010]": {"in_quanta_of_2e2_over_h_per_nm_of_width": 5.05, "per_area_of_the_cross_section_per_fOhm_m2": 0.331, "the_bulk's_per_fOhm_m2": 0.112, "over_the_bulk's": 2.96, "over_the_bare_film's": 1.39, "quanta_with_the_chemical_potential_shifted_by_eV": {"-0.2": 3.29, "-0.1": 4.07, "+0.1": 6.28, "+0.2": 7.06}, "conductivity_over_the_bulk's_if_all_states_had_one_lifetime": 1.83}, "[110]": {"in_quanta_of_2e2_over_h_per_nm_of_width": 6.39, "per_area_of_the_cross_section_per_fOhm_m2": 0.418, "the_bulk's_per_fOhm_m2": 0.116, "over_the_bulk's": 3.61, "over_the_bare_film's": 1.7, "quanta_with_the_chemical_potential_shifted_by_eV": {"-0.2": 4.72, "-0.1": 5.48, "+0.1": 7.29, "+0.2": 7.81}, "conductivity_over_the_bulk's_if_all_states_had_one_lifetime": 2.56}}, "density_of_states_at_the_chemical_potential_per_eV_and_atom_of_the_conductor": 0.388, "the_bulk's_density_of_states": 0.0802, "mean_of_the_two_faces'_work_functions_eV": 4.49, "adsorption_energy_eV_per_atom": -0.18}}, "agreement_on_the_conductance_per_area": {"[010]": {"range_across_methods_as_percent_of_their_mean": 9, "it_is": "above the bulk's in every method"}, "[110]": {"range_across_methods_as_percent_of_their_mean": 6, "it_is": "above the bulk's in every method"}}, "inside_the_film": {"about": "In r²SCAN. The shares of the conductance along [010] weigh each state by its projections on the atoms' spheres, which favour d orbitals.", "layers": 9, "spacings_of_the_top_layers_in_the_bulk_and_here_A": [[1.288, 1.329], [1.288, 1.262], [1.334, 1.33]], "the_cover": {"atoms_per_nm2": 9.7, "height_over_the_conductor's_highest_atom_A": 0.57, "bonds_within_1.25_times_its_shortest_A": {"Si": [1.7, 1.7]}, "percent_of_the_conductance": 8.4}, "percent_of_the_conductance_by_layer_from_the_top": [["Si", 1.8], ["Mo", 33.5], ["Si", 1.4], ["Si", 1.0], ["Mo", 16.5], ["Si", 1.2], ["Si", 0.7], ["Mo", 26.7], ["Si", 8.8]]}, "structure_in_r²SCAN": {"repeat_A": [[3.2033, 0.0, 0.0], [0.0, 3.2033, 0.0]], "currents'_directions": {"[010]": [1.0, 0.0, 0.0], "[110]": [0.707, -0.707, 0.0]}, "atoms_A": [["Si", 0.168, 0.005, 7.583], ["Mo", 1.77, 1.607, 8.818], ["Si", 0.168, 0.005, 10.082], ["Si", 1.77, 1.607, 11.379], ["Mo", 0.168, 0.005, 12.7], ["Si", 1.77, 1.607, 13.974], ["Si", 0.168, 0.005, 15.304], ["Mo", 1.77, 1.607, 16.566], ["Si", 0.168, 0.005, 17.895], ["N", 0.168, 1.607, 18.466]]}, "run_times": ["r²SCAN relaxation of a bulk crystal, in VASP, 2 runs (3 atoms): 66 to 120 s each on 16 vCPUs (AMD EPYC).", "r²SCAN bands of a bulk crystal, in VASP (3 atoms): 1,870 s on 32 vCPUs (AMD EPYC).", "PBEsol relaxation of a bulk crystal, in VASP, 2 runs (3 atoms): 22 to 82 s each on 16 vCPUs (AMD EPYC).", "PBEsol bands of a bulk crystal, in VASP (3 atoms): 636 s on 32 vCPUs (AMD EPYC).", "RPBE relaxation of a bulk crystal, in VASP, 2 runs (3 atoms): 21 to 88 s each on 16 vCPUs (AMD EPYC).", "RPBE bands of a bulk crystal, in VASP (3 atoms): 575 s on 32 vCPUs (AMD EPYC).", "PBEsol relaxation of a film, in VASP, 9 runs (9 to 10 atoms): 54 to 1,585 s each on 16 vCPUs (AMD EPYC, Intel Xeon).", "r²SCAN relaxation of a film, in VASP, 2 runs (9 to 10 atoms): 109 to 543 s each on 16 vCPUs (AMD EPYC).", "r²SCAN single point of a film, in VASP, 5 runs (9 to 10 atoms): 169 to 553 s each on 16 vCPUs (AMD EPYC, Intel Xeon).", "r²SCAN bands of a film, in VASP, 2 runs (9 to 10 atoms): 1,847 to 4,870 s each on 16 vCPUs (AMD EPYC).", "r²SCAN single point of a bulk crystal, in VASP (3 atoms): 104 s on 16 vCPUs (Intel Xeon).", "PBEsol bands of a film, in VASP, 2 runs (9 to 10 atoms): 556 to 1,934 s each on 16 vCPUs (AMD EPYC).", "PBEsol single point of a bulk crystal, in VASP (3 atoms): 59 s on 16 vCPUs (Intel Xeon).", "RPBE bands of a film, in VASP, 2 runs (9 to 10 atoms): 746 to 2,128 s each on 16 vCPUs (AMD EPYC).", "RPBE single point of a bulk crystal, in VASP (3 atoms): 60 s on 16 vCPUs (Intel Xeon).", "PBEsol relaxation of a film, in VASP, which ended unfinished (10 atoms): 1,961 s on 16 vCPUs (AMD EPYC).", "r²SCAN relaxation of a molecule, in VASP, 2 runs (2 atoms): 21 to 35 s each on 16 vCPUs (AMD EPYC).", "r²SCAN single point of a molecule, in VASP (2 atoms): 20 s on 16 vCPUs (AMD EPYC).", "PBEsol single point of a film, in VASP (9 atoms): 79 s on 16 vCPUs (AMD EPYC).", "PBEsol relaxation of a molecule, in VASP, 2 runs (2 atoms): 8 to 25 s each on 16 vCPUs (AMD EPYC, Intel Xeon).", "PBEsol single point of a molecule, in VASP (2 atoms): 11 s on 16 vCPUs (AMD EPYC).", "RPBE single point of a film, in VASP (9 atoms): 69 s on 16 vCPUs (AMD EPYC).", "RPBE relaxation of a molecule, in VASP, 2 runs (2 atoms): 7 to 18 s each on 16 vCPUs (AMD EPYC, Intel Xeon).", "RPBE single point of a molecule, in VASP (2 atoms): 19 s on 16 vCPUs (AMD EPYC)."]}